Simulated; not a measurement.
{"formula": "MgPd5P", "space_group": "P4/mmm", "property": "pair of antisites", "of": {"defect": "Mg and Pd on each other's sites", "charge": 0}, "method": {"name": "r²SCAN supercell, relaxed in a fixed cell", "program": "dft", "known_error": "It wasn't checked against measurement; in our tests larger cells changed it by up to 0.52 eV, and may change it by more where the two atoms aren't neighbours or leave their sites."}, "notes": ["Two nearby atoms of unlike elements, from among Mg and Pd, were exchanged in a supercell of 56 atoms that repeats every 10.4 Å, and all atoms were relaxed in the fixed cell.", "An element's sites are numbered in the order in which the structure lists them."], "values": {"energy_to_exchange_two_nearby_atoms_eV": 1.55}, "structure": {"cell": {"a": 3.907, "c": 6.91}, "sites": [["Mg", "1a", 0, 0, 0], ["Pd", "1c", 0.5, 0.5, 0], ["Pd", "4i", 0, 0.5, 0.2962], ["P", "1d", 0.5, 0.5, 0.5]], "relaxed_in": "r²SCAN", "starting_structure": "a calculated one from the Materials Project"}, "ground_state": {"method": "r²SCAN", "program": "dft", "energy_above_hull_meV_per_atom": 0, "magnetic_order": "none"}, "notes_on_the_results": {"notes": ["The cheapest pair is Mg–Pd2 (2.83 Å), whose exchange takes 1.55 eV.", "The mean distance to the atoms that were nearest to each site goes from 2.81 to 2.78 Å with Pd on Mg's site (11 Pd and 1 Mg, which end at 2.65 to 2.84 Å) and from 2.41 to 2.66 Å with Mg on Pd2's site (2 P).", "A learned potential (PET-OMat) gave DFT its first guesses, and found no other low minimum by pushing the atoms around this pair, leaving aside any in which it goes back. Also relaxed: Mg–Pd1 (2.76 Å), 0.18 eV higher. That comparison is only on the relaxation's coarser k-points."]}, "run_times": {"this_property": ["The learned potential PET-OMat, relaxations of a supercell with an antisite pair (56 atoms, 2 defect positions): 20 s on 16 vCPUs (Intel Xeon).", "r²SCAN relaxation in a fixed cell, 3 runs (56 atoms, 16 k-points, 4 steps): 31 to 47 s each on 16 vCPUs (AMD EPYC), summing to 1.9 min.", "r²SCAN single point, 5 runs (56 atoms): from 50 s (16 k-points, spin-polarised) to 3.2 min (192 k-points) on 16 vCPUs (AMD EPYC), summing to 6.9 min.", "r²SCAN single point, 2 runs (7 atoms): 7 s (128 k-points) and 22 s (1,536 k-points) on 4 vCPUs (AMD EPYC).", "Together these used 2.5 vCPU-hours.", "Its runs, timed or not, include those on the perfect crystal."]}}